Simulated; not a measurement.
{"material": "amorphous Ta₅₆Si₂₉Hf₁₅ oxide", "family": "optical oxide films and glasses", "design": {"base": "Ta", "second": "Si", "second_percent": 29, "third": "Hf", "third_percent": 15, "fourth": null, "fourth_percent": 0}, "nominal_atomic_percent": {"Hf": 4.57, "O": 69.51, "Si": 8.84, "Ta": 17.07}, "method": "One cell of this glass, which learned potentials quenched from the melt and DFT then relaxed. One cell's values scatter about the glass's. Springs kept the hot anions from pairing. So fast a quench leaves more disorder than a real glass has, and the composition may really crystallise or unmix. VASP then calculated the cells in r²SCAN+rVV10 at one k-point, without spin. A cell counts as relaxed if no force is over 0.15 eV/Å. A learned potential proposes how the ions follow a strain or a field, and directions in which it slides are pinned. That can leave one cell's modulus a fifth too high. The moduli are Voigt's averages, an upper bound. Neighbours are counted within 1.32 times the cation's usual distance to its three nearest anions, and their means are over the cations. The mean bond length averages each kind of bond's median. The formation energy is from the elements' crystals and molecules, whose runs had their own cutoff and k-meshes, with no correction. The electrons' responses are plain r²SCAN's. The spectrum is of independent electrons on a finer mesh, with the empty bands raised by HSE06's shift. Tauc's line is fitted where α is 30,000 to 200,000 per cm, and no gap is given where it ends well below the cells' lowest transitions. The index is at 633 nm, from ε∞ in a finite field, with that spectrum's dispersion.", "check_against_measurements": {"summary": "Against measurements on dense films and bulk glasses of oxides and oxynitrides, this method's mean error, and its root-mean-square error in a change, were: density 1% low and 5% (45 cases); Young's modulus 18% low and 21% (29 cases); index 1% high and 3% (34 cases); dielectric constant κ 3% low and 37% (76 cases); Tauc gap 13% low and 23% (31 cases, and 1 with no value). Over amorphous materials of all sorts, they were 1% high and 2% for 50 bond lengths, and 1% high and 13% for 53 coordination numbers. No formation energy or thermal conductivity was compared.", "properties": {"density": {"bar": "met", "least_change_taken_as_resolved": "12%"}, "Young's modulus": {"bar": "missed, with an error in a change of 21% (23% among films), against a bar of 11% and 64% for predicting no change", "least_change_taken_as_resolved": "26%"}, "refractive index": {"bar": "missed, with an error in a change of 4.1% among films, against a bar of 3.5% and 19% for predicting no change", "least_change_taken_as_resolved": "7%"}, "dielectric constant κ": {"bar": "missed, with an error in a change of 37% (45% among films), against a bar of 15% and 90% for predicting no change", "least_change_taken_as_resolved": "57%"}, "Tauc gap": {"bar": "missed, with an error in a change of 23%, against a bar of 9% and 39% for predicting no change", "least_change_taken_as_resolved": "26%"}, "mean bond length": {"bar": "missed, with an error in a change of 2.7% among films, against a bar of 2% and 22% for predicting no change", "least_change_taken_as_resolved": "4%"}, "mean coordination number": {"bar": "missed, with an error in a change of 13% (15% among films), against a bar of 10% and 69% for predicting no change", "least_change_taken_as_resolved": "17%"}}}, "atoms_in_the_cell": {"Hf": 4, "O": 71, "Si": 9, "Ta": 18}, "density_g_per_cm3": 6.108, "youngs_modulus_gpa": 86.596, "mean_coordination": 5.0, "mean_bond_length_angstrom": 1.886, "formation_energy_ev_per_atom": -3.076, "static_dielectric_constant": 11.265, "refractive_index": 1.901, "tauc_gap_ev": 4.997, "bulk_modulus_gpa": 70.237, "shear_modulus_gpa": 33.447, "electronic_dielectric_constant": 3.498, "hse06_gap_between_levels_at_gamma_ev": 4.893, "failures": [], "structure_from_the_learned_potential": {"cubic_cell_side_angstrom": 11.374, "positions_angstrom": {"Hf": [[7.012, 9.892, 4.768], [0.593, 3.432, 10.157], [5.781, 7.586, 7.307], [4.159, 8.12, 3.035]], "O": [[3.941, 6.462, 7.137], [7.718, 2.324, 11.304], [8.634, 1.903, 7.026], [6.608, 3.918, 3.786], [8.481, 4.194, 5.599], [4.021, 7.446, 1.084], [2.738, 11.2, 5.746], [2.977, 1.715, 2.162], [1.314, 8.3, 10.978], [2.186, 3.437, 11.351], [7.799, 8.54, 1.664], [2.14, 5.179, 6.189], [0.087, 11.268, 6.1], [1.434, 1.635, 9.534], [10.727, 8.522, 2.075], [10.311, 8.584, 6.551], [7.435, 11.277, 3.082], [3.438, 10.017, 3.013], [10.248, 2.517, 10.36], [8.539, 4.752, 10.592], [3.331, 7.173, 4.587], [1.061, 0.953, 3.921], [9.508, 6.141, 6.859], [8.898, 6.389, 4.059], [9.024, 0.348, 9.361], [5.815, 11.168, 5.944], [5.623, 6.585, 2.951], [5.868, 9.312, 3.115], [1.85, 5.471, 1.593], [0.371, 9.273, 4.245], [6.517, 5.73, 6.803], [1.089, 10.595, 2.028], [2.735, 6.073, 10.255], [8.098, 11.055, 0.531], [4.051, 4.098, 2.189], [10.609, 9.082, 8.962], [6.925, 10.139, 8.621], [10.847, 0.34, 0.483], [4.486, 10.598, 8.988], [9.798, 6.774, 9.79], [10.992, 5.197, 5.02], [6.47, 1.332, 8.51], [3.75, 1.242, 7.86], [1.714, 3.821, 3.777], [8.515, 10.677, 6.191], [4.323, 9.058, 6.842], [3.773, 4.134, 8.474], [5.905, 9.673, 11.133], [10.65, 2.732, 5.428], [9.353, 1.642, 1.977], [1.648, 2.193, 6.133], [1.911, 8.062, 2.285], [10.021, 0.047, 3.659], [1.026, 4.505, 8.5], [11.168, 5.029, 11.106], [4.247, 1.855, 10.237], [5.699, 2.986, 6.761], [1.53, 7.373, 8.222], [6.503, 8.269, 5.604], [5.233, 0.103, 1.519], [1.937, 10.399, 8.704], [6.234, 3.793, 9.701], [8.9, 9.066, 4.109], [0.485, 2.571, 1.818], [9.364, 6.384, 1.146], [2.877, 11.033, 11.312], [6.57, 4.56, 0.84], [7.763, 7.842, 8.058], [5.324, 8.08, 9.184], [4.553, 4.914, 5.048], [8.305, 1.899, 4.456]], "Si": [[9.735, 5.735, 11.051], [3.477, 5.986, 5.63], [1.381, 0.707, 5.49], [5.67, 9.6, 9.536], [9.474, 5.576, 5.347], [7.285, 3.823, 10.935], [8.668, 0.91, 3.252], [9.088, 2.611, 5.677], [0.76, 9.129, 2.677]], "Ta": [[5.047, 2.664, 8.72], [9.512, 7.579, 8.095], [11.318, 0.853, 2.301], [6.267, 4.319, 5.695], [2.912, 0.583, 9.605], [2.552, 5.579, 8.435], [6.722, 10.199, 1.386], [9.133, 7.667, 2.565], [2.213, 3.527, 1.817], [2.334, 6.942, 0.588], [1.034, 8.857, 9.207], [9.253, 1.133, 11.131], [10.289, 9.94, 5.331], [5.699, 4.836, 2.458], [4.227, 10.869, 6.877], [3.402, 11.352, 1.722], [7.883, 0.294, 7.907], [0.93, 3.813, 5.377]]}}, "structure_relaxed_by_dft": {"cubic_cell_side_angstrom": 11.337, "positions_angstrom": {"Hf": [[6.972, 9.858, 4.755], [0.588, 3.427, 10.066], [5.778, 7.532, 7.264], [4.135, 8.075, 2.987]], "O": [[3.962, 6.414, 7.089], [7.678, 2.33, 11.26], [8.678, 1.909, 7.072], [6.618, 3.902, 3.72], [8.475, 4.168, 5.582], [3.989, 7.365, 1.048], [2.706, 11.131, 5.751], [2.859, 1.696, 2.126], [1.343, 8.301, 10.88], [2.117, 3.401, 11.327], [7.776, 8.51, 1.642], [2.146, 5.183, 6.168], [0.059, 11.22, 6.14], [1.425, 1.622, 9.484], [10.67, 8.539, 2.046], [10.314, 8.5, 6.488], [7.384, 11.249, 3.09], [3.43, 9.977, 3.036], [10.217, 2.544, 10.377], [8.543, 4.743, 10.555], [3.305, 7.144, 4.539], [1.061, 0.944, 3.962], [9.506, 6.07, 6.894], [8.872, 6.39, 4.097], [9.062, 0.346, 9.365], [5.767, 11.083, 5.939], [5.61, 6.576, 2.941], [5.841, 9.281, 3.081], [1.769, 5.465, 1.604], [0.376, 9.268, 4.22], [6.526, 5.691, 6.733], [1.112, 10.601, 2.034], [2.685, 6.017, 10.187], [8.062, 11.036, 0.548], [4.002, 4.081, 2.173], [10.604, 9.096, 8.874], [6.973, 10.098, 8.67], [10.827, 0.386, 0.539], [4.524, 10.559, 8.972], [9.716, 6.845, 9.81], [10.979, 5.17, 5.028], [6.486, 1.317, 8.481], [3.764, 1.237, 7.828], [1.769, 3.784, 3.835], [8.488, 10.633, 6.177], [4.289, 8.976, 6.851], [3.756, 4.097, 8.425], [5.852, 9.597, 11.137], [10.622, 2.688, 5.365], [9.292, 1.679, 2.012], [1.624, 2.164, 6.203], [1.894, 8.054, 2.241], [9.976, 0.076, 3.684], [1.002, 4.463, 8.365], [11.181, 5.083, 10.986], [4.247, 1.864, 10.207], [5.693, 2.945, 6.71], [1.525, 7.345, 8.149], [6.41, 8.22, 5.524], [5.17, 0.11, 1.516], [2.021, 10.382, 8.578], [6.241, 3.804, 9.623], [8.862, 9.054, 4.09], [0.384, 2.674, 1.927], [9.369, 6.334, 1.176], [2.87, 10.957, 11.257], [6.525, 4.58, 0.8], [7.762, 7.869, 7.924], [5.364, 8.02, 9.153], [4.544, 4.874, 4.992], [8.229, 1.864, 4.517]], "Si": [[9.72, 5.745, 11.018], [3.479, 5.957, 5.578], [1.357, 0.69, 5.533], [5.688, 9.543, 9.529], [9.459, 5.553, 5.359], [7.266, 3.838, 10.88], [8.611, 0.928, 3.274], [9.074, 2.59, 5.691], [0.749, 9.123, 2.645]], "Ta": [[5.057, 2.653, 8.664], [9.503, 7.564, 8.065], [11.278, 0.911, 2.354], [6.269, 4.273, 5.631], [2.924, 0.589, 9.582], [2.54, 5.547, 8.35], [6.665, 10.176, 1.403], [9.097, 7.645, 2.56], [2.148, 3.547, 1.834], [2.284, 6.907, 0.546], [1.07, 8.859, 9.107], [9.217, 1.145, 11.136], [10.253, 9.9, 5.316], [5.659, 4.827, 2.426], [4.183, 10.79, 6.893], [3.322, 11.296, 1.728], [7.912, 0.28, 7.917], [0.938, 3.782, 5.417]]}}, "run_times": ["melt and quench on the learned potential PET-MAD-S 1.6 (with VASP's single points, to correct its pressure), 6 runs (98 to 102 atoms): 4,485 to 6,664 s each on 4 vCPUs (AMD EPYC, Intel Xeon).", "r²SCAN+rVV10 relaxation in VASP, 6 runs (98 to 102 atoms): 371 to 1,448 s each on 16 vCPUs (AMD EPYC, Intel Xeon).", "r²SCAN response to a field in VASP, 4 runs (98 to 102 atoms): 1,112 to 2,909 s each on 16 vCPUs (AMD EPYC, Intel Xeon).", "r²SCAN+rVV10 force constants in VASP, 4 runs (98 to 102 atoms): 463 to 722 s each on 16 vCPUs (AMD EPYC, Intel Xeon).", "r²SCAN+rVV10 elastic constants in VASP, 6 runs (98 to 102 atoms): 665 to 1,704 s each on 16 vCPUs (AMD EPYC, Intel Xeon).", "HSE06 levels in VASP, 4 runs (98 to 102 atoms): 172 to 331 s each on 16 vCPUs (AMD EPYC, Intel Xeon).", "r²SCAN optical spectrum in VASP, 4 runs (98 to 102 atoms): 542 to 812 s each on 16 vCPUs (AMD EPYC, Intel Xeon)."]}